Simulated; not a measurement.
{"formula": "AgO", "space_group": "P2_1/c", "property": "effective masses", "method": {"name": "r²SCAN without spin–orbit coupling or phonons, as the bare bands' conductivity masses, averaged over each edge's carriers at 300 K", "program": "The DFT code and BoltzTraP2 26.3.1", "known_error": "We have no test on the edges of a gap that may lie between d levels, whose masses depend strongly on the functional."}, "notes": ["A carrier's mass is the harmonic mean over directions.", "The distance to the next band is the least at one k-point, among the states within 0.1 eV of the edge.", "Coordinates of k are in the reciprocal axes of the conventional cell."], "caution": "Some of these results are doubtful; see the notes after them.", "structure": {"cell": {"a": 5.797, "b": 3.529, "c": 5.535, "beta": 107.12}, "sites": [["Ag", "2a", 0, 0, 0], ["Ag", "2d", 0.5, 0, 0.5], ["O", "4e", 0.2068, 0.1685, 0.7803]], "relaxed_in": "r²SCAN", "starting_structure": "a measured one from the Crystallography Open Database"}, "values": {"electron_mass_mₑ": 0.61, "electron_masses_by_direction_mₑ": {"at 35° from c": 0.29, "at 35° from the normal to the bc plane": 1.3, "along b": 1.6}, "electron_density_of_states_mass_mₑ": 2.0, "effective_density_of_conduction_states_at_300_K_per_cm3": 7e+19, "conduction_bottom_at": "near k = (0.27, 0.15, −0.35)", "distance_to_the_next_conduction_band_eV": 0.66, "hole_mass_mₑ": 1.4, "hole_masses_by_direction_mₑ": {"along b": 1.0, "at 29° from the normal to the bc plane": 1.1, "at 29° from c": 2.7}, "hole_density_of_states_mass_mₑ": 3.3, "effective_density_of_valence_states_at_300_K_per_cm3": 1.5e+20, "valence_top_at": "Γ", "distance_to_the_next_valence_band_eV": 0.0}, "ground_state": {"method": "r²SCAN", "program": "dft", "energy_above_hull_meV_per_atom": 0, "magnetic_order": "none"}, "notes_on_the_results": {"notes": ["HSE06 puts the valence top at zone-boundary point k = (0.5, 0.5, −0.5), so the holes' masses may differ from these.", "The gap of these bands, 0.16 eV, is well under HSE06's with spin–orbit coupling, 0.87, so a light band's mass is probably too light.", "The remaining notes are on the crystal's structure and ground state.", "In r²SCAN, a gap as narrow as this crystal's is often half the real one, or less."]}, "run_times": {"this_property": ["r²SCAN single point with band energies (8 atoms, 224 k-points, bands at 138 k-points): 29 s on 4 vCPUs (AMD EPYC).", "r²SCAN single point with band energies, 4 runs (8 atoms, 224 k-points): from 6 s (bands at 290 k-points) to 16 s (bands at 320 k-points) on 16 vCPUs, summing to 40 s.", "BoltzTraP2, band interpolation and Boltzmann transport (8 atoms, 4 bands, 644 irreducible k-points): 11 s on 4 vCPUs (Intel Xeon).", "Together these used 13 vCPU-minutes."]}}